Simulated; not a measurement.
{"formula": "CaZrN2", "space_group": "R-3m", "property": "quasiparticle band gap", "method": {"name": "G₀W₀ from r²SCAN, without phonons or spin–orbit coupling, but for the values that name the coupling", "program": "dft", "known_error": "In our tests on nine chalcogenides, nitrides and silicides of early transition metals, G₀W₀ from r²SCAN missed the measured gap by 0.15 eV on average, and was usually too wide."}, "notes": ["For the gap with spin–orbit coupling, each band edge is moved as the coupling moves it in r²SCAN.", "The DFT code gives the quasiparticle levels, and our own scripts extrapolate them in plane waves and k-points and interpolate them onto a denser mesh of k-points.", "Coordinates of k are in the reciprocal axes of the conventional cell."], "structure": {"cell": {"a": 3.31, "c": 16.788}, "sites": [["Ca", "3a", 0, 0, 0], ["Zr", "3b", 0, 0, 0.5], ["N", "6c", 0, 0, 0.2383]], "relaxed_in": "r²SCAN", "starting_structure": "a calculated one from the Materials Project"}, "values": {"band_gap_eV": 1.49, "gap_type": "indirect", "valence_top_at": "Γ", "conduction_bottom_at": "zone-boundary point k = (0, 0.5, 1)", "least_direct_gap_eV": 2.18, "least_direct_gap_at": "zone-boundary point k = (0, 0.5, 1)", "numerical_error_eV": 0.06, "quasiparticle_weight_at_valence_top": 0.75, "quasiparticle_weight_at_conduction_bottom": 0.8, "gap_between_the_same_states_in_r²SCAN_eV": 0.83, "gap_between_the_same_states_with_bare_exchange_eV": 7.8, "band_gap_with_spin_orbit_eV": 1.47, "least_direct_gap_with_spin_orbit_eV": 2.16}, "ground_state": {"method": "r²SCAN", "program": "dft", "energy_above_hull_meV_per_atom": 0, "band_gap_eV": 0.83, "magnetic_order": "none"}, "notes_on_the_results": {"notes": ["On 400 k-points, with the screening and the empty bands cut off at 100 eV, G₀W₀'s gap is an unconverged 1.12 eV. Extrapolating the mesh, from 256 and 400 points, changes that by +0.01 eV. Extrapolating the basis, by runs with harder PAW files and cutoffs of up to 400 eV on a coarser mesh, and by a remainder that is fitted to higher cutoffs in small cells, changes it by +0.35 eV. The numerical error is about ±0.06 eV, mostly from the basis.", "Spin–orbit coupling changes r²SCAN's gap by under 0.02 eV."]}, "run_times": {"this_property": ["G₀W₀@r²SCAN quasiparticle energies with their ground state, 5 runs (4 atoms): from 6 s (16 k-points, 137 bands, 100 eV screening cutoff) to 24 s (16 k-points, 981 bands, 400 eV screening cutoff) on 4 vCPUs (AMD EPYC), summing to 75 s.", "G₀W₀@r²SCAN quasiparticle energies with their ground state (4 atoms, 400 k-points, 137 bands, 100 eV screening cutoff): 11 s on 16 vCPUs (AMD EPYC).", "r²SCAN single point with band energies (4 atoms, 500 k-points, bands at 44 k-points): 9 s on 4 vCPUs (Intel Xeon Platinum 8259CL).", "r²SCAN+SOC single point with band energies (4 atoms, 256 k-points, with a search for the band edges over many further k-points): 7 s on 4 vCPUs (Intel Xeon 6975P-C).", "Together these used 9.0 vCPU-minutes."]}}